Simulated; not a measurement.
{"formula": "C8H10CdCl2N4", "space_group": "Pc", "property": "spin–orbit splittings at the band edges", "method": {"name": "r²SCAN with spin–orbit coupling", "program": "dft", "known_error": "In our tests on 11 semiconductors with no atom heavier than tellurium, r²SCAN's split-off energies were typically 5% under the measured ones (in Carrier and Wei, arXiv:cond-mat/0403409), while its gaps are usually too narrow, and its spin splittings have had only one test against measurement (Sakano et al., arXiv:1205.3005)."}, "notes": ["The bands, and so the gap, were made self-consistent with spin–orbit coupling, with no atom moved.", "Coordinates of k are in the reciprocal axes of the conventional cell.", "The remaining notes are on the crystal's structure and ground state.", "The gap in r²SCAN+rVV10 is typically 20 to 30% too narrow, by our tests."], "caution": "The crystal's structure or ground state is in some doubt; see the notes after the results.", "structure": {"cell": {"a": 8.239, "b": 5.765, "c": 12.802, "beta": 112.96}, "sites": [["Cd", "2a", -0.0042, 0.0035, -0.0039], ["C", "2a", 0.0728, 0.4614, 0.8681], ["C", "2a", 0.1992, 0.2331, 0.2818], ["C", "2a", 0.3087, 0.2602, 0.9583], ["C", "2a", 0.3587, 0.4459, 0.9116], ["C", "2a", 0.6065, 0.4206, 0.2337], ["C", "2a", 0.6656, 0.2342, 0.3043], ["C", "2a", 0.7518, 0.2495, 0.6778], ["C", "2a", 0.8937, 0.4478, 0.3264], ["N", "2a", 0.1307, 0.2703, 0.9305], ["N", "2a", 0.2091, 0.4295, 0.355], ["N", "2a", 0.7511, 0.4465, 0.7485], ["N", "2a", 0.8444, 0.252, 0.3614], ["H", "2a", 0.0672, 0.1601, 0.2513], ["H", "2a", 0.2259, 0.2931, 0.2093], ["H", "2a", 0.2946, 0.1013, 0.328], ["H", "2a", 0.3886, 0.1229, 0.0105], ["H", "2a", 0.4849, 0.4952, 0.9118], ["H", "2a", 0.4774, 0.4722, 0.175], ["H", "2a", 0.5932, 0.0895, 0.3181], ["H", "2a", 0.6275, 0.157, 0.6542], ["H", "2a", 0.7675, 0.3123, 0.6019], ["H", "2a", 0.8596, 0.1334, 0.7243], ["Cl", "2a", 0.239, 0.2146, 0.6327], ["Cl", "2a", 0.7688, 0.2193, 0.031]], "relaxed_in": "r²SCAN+rVV10", "starting_structure": "a measured one from the Crystallography Open Database"}, "values": {"r²SCAN_gap_without_the_coupling_eV": 4.1, "r²SCAN_gap_with_the_coupling_eV": 4.1, "valence_top_at": "zone-boundary point k = (0.5, 0, 0)", "conduction_bottom_at": "zone-boundary point k = (0.5, 0, 0)", "valence_spin_splitting_meV": 0, "valence_spin_splitting_coefficient_α_eV_Å": "under 0.05", "conduction_spin_splitting_meV": 0, "conduction_spin_splitting_coefficient_α_eV_Å": "under 0.05"}, "ground_state": {"method": "r²SCAN+rVV10", "program": "dft", "energy_above_hull_meV_per_atom": 193, "magnetic_order": "none"}, "notes_on_the_results": {"notes": ["Without the coupling, neither edge is a threefold level that lies clear of the other bands, so no split-off energy is given.", "Spins at the valence edge: the band's two branches lie within 1 meV of each other. Near the zone-boundary point k = (0.5, 0, 0) they have no splitting that is linear in k, or one with a coefficient under 0.05 eV Å.", "Spins at the conduction edge: the band's two branches lie within 1 meV of each other. Near the zone-boundary point k = (0.5, 0, 0) they have no splitting that is linear in k, or one with a coefficient under 0.05 eV Å. The fit gives about 0.006, which is too small to be resolved here.", "The remaining notes are on the crystal's structure and ground state.", "The crystal's relaxation moved far from the starting structure.", "Its volume ends 6% smaller and its cell's c ends 16% shorter than in the measured structure from which it began. The calculation leaves out thermal and zero-point expansion."]}, "run_times": {"this_property": ["r²SCAN single point, 2 runs (50 atoms): 10 s (18 k-points) and 29 s (80 k-points) on 16 vCPUs (AMD EPYC).", "r²SCAN single point with band energies, 3 runs (50 atoms, 18 k-points): from 17 s (bands at 11 k-points) to 30 s (bands at 56 k-points) on 16 vCPUs (AMD EPYC), summing to 66 s.", "r²SCAN+SOC single point with band energies (50 atoms, 18 k-points, with a search for the band edges over many further k-points): 2.5 min on 16 vCPUs (AMD EPYC).", "Together these used 68 vCPU-minutes."]}}